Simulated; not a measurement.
{"formula": "K3CeTa2O9", "space_group": "P-3m1", "property": "orbital make-up of the electronic states", "method": {"name": "r²SCAN, with Löwdin's projections of the states", "program": "our DFT code", "known_error": "In our tests on 61 crystals, our DFT code and VASP agreed within 0.05 eV on a centre and 1 point on a share nine times in ten, but another choice of orbitals often changes a share by 10 to 60% of itself, and typically moves a centre by 0.1 eV, or by 0.3 for an early metal's d and 0.7 for a metal's p."}, "notes": ["Our DFT code projects the states on free atoms' orbitals, made orthogonal by Löwdin's method, and our own script averages over energy, so counts and shares are approximate.", "A shell's centre is the mean energy of the middle 80% of its filled states, over all its element's atoms, and its marks are the means around their 10% and 90% points. Its count includes its share of the bonds, so a formally empty shell has one too.", "What a shell has below the lowest energy that is counted, as in the 2s bands of N, O and F, is left out, so its count can be short.", "Energies are from the Fermi level, and states are counted down to −12 eV, or −17 for K 3p. A shell may have gaps between its marks, so its centre is a mean and needn't be a level. Weight in a distant band can pull a mark far out, and the centre too.", "Densities of states are of both spins, and are converged to about 5%, except beside narrow peaks and in dips. Those at the Fermi level are averaged over about 0.1 eV, so beside a steep edge they take in its tail.", "The empty d shell of K isn't projected on, though those of Ca, Sr and Ba are. So the other atoms' figures take in part of that weight, and can read up to about a fifth higher than they would beside one of those three.", "The rest of the states lies in shells that aren't named, such as most elements' outer s, or in no orbital, as between the atoms. Most metals' empty p shells aren't projected on, so their neighbours' counts and shares take in part of that weight.", "The d shell of Ce is wide enough to take in part of the neighbours' states, so its weight in the filled states and at the Fermi level can be too high.", "These states are calculated without spin–orbit coupling, which would split Ce 4f and Ta 5d.", "The remaining notes are on the crystal's structure and ground state.", "r²SCAN leaves the 4f electron of trivalent Ce at the Fermi level, which can make an insulator a metal. A partly filled 4f shell has several states in r²SCAN, and a calculation can end in one that is up to 0.1 eV per atom above the lowest.", "Without a U, r²SCAN can turn an insulating oxide or halide with moments into a metal.", "r²SCAN can give a metal moments that are too large, or that the real one lacks, and can choose the wrong order."], "caution": "The crystal's structure or ground state is in some doubt; see the notes after the results.", "structure": {"cell": {"a": 5.851, "c": 7.225}, "sites": [["K", "1a", 0, 0, 0], ["K", "2d", "1/3", "2/3", 0.3313], ["Ce", "1b", 0, 0, 0.5], ["Ta", "2d", "1/3", "2/3", 0.8414], ["O", "3e", 0.5, 0, 0], ["O", "6i", 0.1763, 0.8237, 0.6854]], "relaxed_in": "r²SCAN", "starting_structure": "a calculated one from the Alexandria database"}, "values": {"filled_shells": {"K 3p": {"electrons_per_atom": 6.0, "centre_eV": -11.41, "lower_mark_eV": -11.6, "upper_mark_eV": -11.2}, "Ce 5d": {"electrons_per_atom": 1.5, "centre_eV": -2.64, "lower_mark_eV": -5.0, "upper_mark_eV": -1.1}, "Ce 4f": {"electrons_per_atom": 0.9, "centre_eV": -1.36, "lower_mark_eV": -2.7, "upper_mark_eV": -0.6}, "Ta 5d": {"electrons_per_atom": 2.3, "centre_eV": -3.33, "lower_mark_eV": -4.5, "upper_mark_eV": -2.2}, "O 2p": {"electrons_per_atom": 4.9, "centre_eV": -1.89, "lower_mark_eV": -4.0, "upper_mark_eV": -0.5}}, "states_at_the_fermi_level_per_eV_per_atom": 0.35, "mean_states_per_eV_per_atom_in_ranges_from_the_fermi_level": {"−1.5 to 0 eV": 0.93, "−0.3 to 0 eV": 0.49, "0 to 0.3 eV": 0.22, "0 to 1.5 eV": 0.044}, "shares_at_the_fermi_level_percent": {"O 2p": 97, "Ce 4f": 1, "the rest": 2}, "states_at_the_fermi_level_per_eV_per_atom_of_its_element": {"Ce 5d": 0.004, "Ce 4f": 0.059, "Ta 5d": 0.003, "O 2p": 0.56}}, "ground_state": {"method": "r²SCAN", "program": "our DFT code", "energy_above_hull_meV_per_atom": 79, "magnetic_order": "ferromagnetic", "kind_of_order_is_decided_in_this_method": false}, "notes_on_the_results": {"notes": ["Within 1.5 eV of the Fermi level the density of states, per eV and atom and averaged over about 0.1 eV, is highest (1.37) at −0.95 eV. It stays above half of that from −2.03 to −0.28 eV, which reaches beyond those 1.5 eV. Within 1.5 eV of the Fermi level it is lowest (0.000) at +1.20 eV.", "The remaining notes are on the crystal's structure and ground state.", "The magnetic order is undecided, since a rougher run with opposed spins, which are slight within the atomic spheres, ended near or below parallel spins and wasn't followed up.", "The ground state's Fermi level lies about 0.2 eV below a gap of about 2.0 eV, with 1 hole between them for every 15 atoms."]}, "run_times": {"this_property": ["Our DFT code, r²SCAN single point with density of states (15 atoms, 245 k-points, 1,521-point k-mesh for the density of states, spin-polarised): 56 s on 16 vCPUs (Intel Xeon)."]}}